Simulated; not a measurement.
{"formula": "Sc3CNS", "space_group": "P-3m1", "property": "magnetic moments under pressure", "method": {"name": "r²SCAN, from cells of slightly less and more volume with the shape and atoms relaxed, at 0 K", "program": "dft", "known_error": "In our tests of r²SCAN on three strongly magnetic metals, the net moment's fall with pressure was within 12% of the measured one in two of them, but three times too small in YFe₂, and in 29 crystals whose d ln m/d ln V was 1 or more, another meta-GGA found no magnetic order in half, and typically differed by a factor of two in the rest."}, "caution": "The crystal's structure or ground state is in some doubt; see the notes after the results.", "values": {"log_moment_slope_with_log_volume": null, "hydrostatic_bulk_modulus_GPa": 147}, "structure": {"cell": {"a": 3.346, "c": 17.237}, "sites": [["Sc", "1a", 0, 0, 0], ["Sc", "1b", 0, 0, 0.5], ["Sc", "2d", "1/3", "2/3", 0.1437], ["Sc", "2d", "1/3", "2/3", 0.3513], ["C", "2d", "1/3", "2/3", 0.5825], ["N", "2d", "1/3", "2/3", 0.9244], ["S", "2c", 0, 0, 0.2417]], "relaxed_in": "r²SCAN", "starting_structure": "a calculated one from the Open Quantum Materials Database"}, "ground_state": {"method": "r²SCAN", "program": "dft", "energy_above_hull_meV_per_atom": 120, "magnetic_order": "ferromagnetic", "kind_of_order_is_decided_in_this_method": false}, "notes_on_the_results": {"notes": ["With 2% less and more volume (steps of 0.02 in ln V), and the shape and atoms relaxed, in the same magnetic order, the pressure changes by +3.08 and −2.82 GPa, which is a bulk modulus of 147 GPa. Each 1% of volume changes a by 0.33% and c by 0.33%.", "The moments are too weak for a slope, at 0.031 μB per atom. From the squeezed cell to the stretched one, the integral of the spin density's size is 0.030, 0.031 and 0.031 μB per atom.", "The remaining notes are on the crystal's structure and ground state.", "The magnetic order is undecided, since no order with opposed spins was tried. DFT often gives a metal weak moments that the real one lacks, so this one's may not be real."]}, "run_times": {"this_property": ["r²SCAN relaxation in a fixed cell, 5 runs (12 atoms, 576 k-points, spin-polarised): from 8 s (1 step) to 62 s (5 steps) on 16 vCPUs, summing to 3.1 min."]}}